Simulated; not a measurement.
{"formula": "LiMn(CO3)2", "space_group": "P-1", "property": "orbital make-up of the electronic states", "method": {"name": "r²SCAN+U (U = 1.7 eV on Mn), with Löwdin's projections of the states", "program": "our DFT code", "known_error": "In our tests on eleven compounds of Cr to Ni, VASP's U, which acts on other orbitals than our DFT code's, gave the d states 1 to 9 points more of the valence edge, in one made the lowest empty state another band's, and moved the d states' centre up by up to 0.4 eV and the anion's p down by up to 0.6 in the five where those were compared, while another choice of orbitals often changes a share by 10 to 60% of itself."}, "notes": ["Our DFT code projects the states on free atoms' orbitals, made orthogonal by Löwdin's method, and our own script averages over energy, so counts and shares are approximate.", "A shell's centre is the mean energy of the middle 80% of its filled states, over all its element's atoms, and its marks are the means around their 10% and 90% points. Its count includes its share of the bonds, so a formally empty shell has one too.", "What a shell has below the lowest energy that is counted, as in the 2s bands of N, O and F, is left out, so its count can be short.", "Energies are from the valence-band top, and states are counted down to −12 eV. A shell may have gaps between its marks, so its centre is a mean and needn't be a level. Weight in a distant band can pull a mark far out, and the centre too.", "The U lowers the filled states of the shell that it acts on and raises the empty ones, so these figures depend on its size.", "The shares of the highest filled and the lowest empty state are means over any states that are degenerate with them. Those within 0.3 eV can differ, since a flatter band nearby can outweigh that state.", "The rest of the states lies in shells that aren't named, such as most elements' outer s, or in no orbital, as between the atoms. Most metals' empty p shells aren't projected on, so their neighbours' counts and shares take in part of that weight.", "The remaining notes are on the crystal's structure and ground state.", "In our tests on oxides, the gap in r²SCAN with a U missed measured ones by 0.5 eV on average, and was about as often too wide as too narrow.", "r²SCAN+U can choose the wrong magnetic order, or give one to a crystal that really has none."], "caution": "The crystal's structure or ground state is in some doubt; see the notes after the results.", "values": {"filled_shells": {"Mn 3d": {"electrons_per_atom": 4.9, "centre_eV": -3.6, "lower_mark_eV": -6.6, "upper_mark_eV": -1.1}, "C 2p": {"electrons_per_atom": 1.4, "centre_eV": -6.71, "lower_mark_eV": -7.7, "upper_mark_eV": -4.7}, "O 2p": {"electrons_per_atom": 4.8, "centre_eV": -3.89, "lower_mark_eV": -8.0, "upper_mark_eV": -1.2}}, "shares_within_0.3_eV_of_the_valence_band_top_percent": {"O 2p": 66, "Mn 3d": 30, "C 2p": 1, "the rest": 3}, "shares_within_0.3_eV_of_the_conduction_band_bottom_percent": {"Mn 3d": 52, "O 2p": 41, "C 2p": 2, "the rest": 5}, "shares_of_the_highest_filled_state_percent": {"O 2p": 68, "Mn 3d": 29, "C 2p": 1, "the rest": 3}, "shares_of_the_lowest_empty_state_percent": {"Mn 3d": 51, "O 2p": 40, "C 2p": 3, "the rest": 6}}, "structure": {"cell": {"a": 4.531, "b": 4.646, "c": 5.608, "alpha": 68.12, "beta": 66.43, "gamma": 61.99}, "sites": [["Li", "1a", 0, 0, 0], ["Mn", "1h", 0.5, 0.5, 0.5], ["C", "2i", 0.2308, 0.2534, 0.2639], ["O", "2i", 0.0505, 0.4784, 0.7294], ["O", "2i", 0.2426, 0.9847, 0.2483], ["O", "2i", 0.4931, 0.73, 0.7327]], "relaxed_in": "r²SCAN+U (U = 1.7 eV on Mn)", "starting_structure": "a calculated one from the Materials Project"}, "ground_state": {"method": "r²SCAN+U", "program": "our DFT code", "energy_above_hull_meV_per_atom": 0, "magnetic_order": "antiferromagnetic"}, "notes_on_the_results": {"notes": ["The remaining notes are on the crystal's structure and ground state.", "The electrons with a U may settle in several states, and this is the lowest that a search found in this cell."]}, "run_times": {"this_property": ["Our DFT code, r²SCAN+U single point with density of states (20 atoms, 120 k-points, 960-point k-mesh for the density of states, spin-polarised): 76 s on 16 vCPUs (AMD EPYC)."]}}